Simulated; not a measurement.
{"formula": "Na2CaNpTe4", "space_group": "P2/m", "property": "effective masses", "method": {"name": "r²SCAN+rVV10 without spin–orbit coupling or phonons, as the bare bands' conductivity masses, averaged over each edge's carriers at 300 K", "program": "The DFT code and BoltzTraP2 26.3.1", "known_error": "We have no test on magnets or on f bands, whose masses depend strongly on the functional."}, "notes": ["A carrier's mass is the harmonic mean over directions.", "The distance to the next band is the least at one k-point, among the states within 0.1 eV of the edge.", "The moments are held in their order, which a real crystal may have lost at 300 K. Another order, even of nearly the same energy, can halve or double a heavy mass.", "In reality an actinide's 5f bands are much changed by spin–orbit coupling and by correlation, which are left out, so the figures for any edge that is made of them are only a rough guide.", "The remaining notes are on the crystal's structure and ground state.", "A partly filled 5f shell has several states in r²SCAN, and a calculation can end in one that is up to 0.1 eV per atom above the lowest, with another gap and another ranking of the magnetic orders.", "The ground state's moments on neptunium are the spins alone, without the orbital moments that spin–orbit coupling brings. The real moments on neptunium, and their order, may be quite different, or they may vanish.", "With moments on an open 5f shell, the gap in r²SCAN+rVV10 was typically one to two thirds of HSE06's in our tests, both without spin–orbit coupling, which may narrow them.", "r²SCAN+rVV10 can choose the wrong magnetic order, or give one to a crystal that really has none."], "values": {"electron_mass_mₑ": 2.9, "electron_masses_by_direction_mₑ": {"at 15° from a": 2.0, "along b": 3.2, "at 15° from the normal to the ab plane": 4.2}, "electron_density_of_states_mass_mₑ": 2.7, "effective_density_of_conduction_states_at_300_K_per_cm3": 1.1e+20, "distance_to_the_next_conduction_band_of_its_spin_eV": 0.08, "hole_mass_mₑ": 1.3, "hole_masses_by_direction_mₑ": {"along b": 0.69, "at 11° from [101]": 1.8, "at 10° from [10−1]": 3.2}, "hole_density_of_states_mass_mₑ": 3.2, "effective_density_of_valence_states_at_300_K_per_cm3": 1.5e+20, "distance_to_the_next_valence_band_of_its_spin_eV": 0.0}, "structure": {"cell": {"a": 7.708, "b": 4.477, "c": 7.804, "beta": 108.93}, "sites": [["Na", "1a", 0, 0, 0], ["Na", "1e", 0.5, 0.5, 0], ["Ca", "1f", 0, 0.5, 0.5], ["Np", "1g", 0.5, 0, 0.5], ["Te", "2m", 0.2571, 0, 0.7363], ["Te", "2n", 0.2618, 0.5, 0.2635]], "relaxed_in": "r²SCAN+rVV10", "starting_structure": "a calculated one from the Alexandria database"}, "ground_state": {"method": "r²SCAN+rVV10", "program": "dft", "energy_above_hull_meV_per_atom": 17, "magnetic_order": "antiferromagnetic"}, "notes_on_the_results": {"notes": ["The magnetic cell is twice as large as the crystal's primitive cell. That folds the bands, so the next band can be the same one, brought from another wavevector."]}, "run_times": {"this_property": ["r²SCAN+rVV10 single point with band energies, 6 runs (16 atoms, 72 k-points, spin-polarised): from 3.7 min (bands at 39 k-points) to 14 min (bands at 320 k-points) on 16 vCPUs (Intel Xeon), summing to 44 min.", "BoltzTraP2, band interpolation and Boltzmann transport (16 atoms, 20 bands, 618 irreducible k-points): 25 s on 4 vCPUs (AMD EPYC).", "Together these used 12 vCPU-hours."]}}